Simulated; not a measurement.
{"formula": "Sr2ScO3Br", "space_group": "P4/nmm", "property": "Bader charges", "method": {"name": "r²SCAN+rVV10, with Bader's analysis of the density", "program": "our DFT code", "known_error": "In our tests on over 100 crystals, our DFT code's and VASP's mean charges of an element differed by 0.01 e in the median, and by about 0.3 e at most, in perchlorates, where our DFT code's match a calculation with all the electrons."}, "notes": ["A Bader charge is not an oxidation state: in a salt it's usually smaller, and in an alloy it also counts how the atoms share the space.", "Our own script averages the atoms' charges, and gives any maximum of the density on a bond between two like atoms of a non-metal or metalloid to those atoms.", "The remaining notes are on the crystal's structure and ground state.", "The gap in r²SCAN+rVV10 is typically 20 to 30% too narrow, by our tests."], "caution": "The crystal's structure or ground state is in some doubt; see the notes after the results.", "values": {"mean_charges_e": {"Sr": 1.58, "Sc": 2.0, "O": -1.45, "Br": -0.8}, "mean_basin_volumes_Å3": {"Sr": 17.2, "Sc": 8.5, "O": 15.3, "Br": 33.3}}, "structure": {"origin_choice": 2, "cell": {"a": 4.083, "c": 14.676}, "sites": [["Sr", "2c", 0.25, 0.25, 0.0921], ["Sr", "2c", 0.25, 0.25, 0.3323], ["Sc", "2c", 0.25, 0.25, 0.7953], ["O", "2c", 0.25, 0.25, 0.9293], ["O", "4f", 0.75, 0.25, 0.2264], ["Br", "2c", 0.25, 0.25, 0.5802]], "relaxed_in": "r²SCAN+rVV10", "starting_structure": "a calculated one, made by putting other elements into a structure from the Materials Project or the Crystallography Open Database and relaxing it with the learned potential PET-OMat"}, "ground_state": {"method": "r²SCAN+rVV10", "program": "our DFT code", "energy_above_hull_meV_per_atom": 0, "magnetic_order": "none"}, "notes_on_the_results": {"notes": ["The remaining notes are on the crystal's structure and ground state.", "The crystal's strongest bonds, judged by their lengths, formed layers before its relaxation, and now form a three-dimensional network."]}, "run_times": {"this_property": ["Our DFT code, r²SCAN+rVV10 single point with Bader charges (14 atoms, 243 k-points): 24 s on 4 vCPUs (Intel Xeon)."]}}